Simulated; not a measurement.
{"formula": "Ba2LaInTe4", "space_group": "P2/m", "property": "orbital make-up of the electronic states", "method": {"name": "r²SCAN+rVV10, with Löwdin's projections of the states", "program": "our DFT code", "known_error": "In our tests on 61 crystals, our DFT code and VASP agreed within 0.05 eV on a centre and 1 point on a share nine times in ten, but another choice of orbitals often changes a share by 10 to 60% of itself, and typically moves a centre by 0.1 eV, or by 0.3 for an early metal's d and 0.7 for a metal's p."}, "notes": ["Our DFT code projects the states on free atoms' orbitals, made orthogonal by Löwdin's method, and our own script averages over energy, so counts and shares are approximate.", "A shell's centre is the mean energy of the middle 80% of its filled states, over all its element's atoms, and its marks are the means around their 10% and 90% points. Its count includes its share of the bonds, so a formally empty shell has one too.", "Energies are from the valence-band top, and states are counted down to −12 eV, or −17 for Ba 5p, La 5d, In 5s, In 5p, Te 5s and Te 5p. A shell may have gaps between its marks, so its centre is a mean and needn't be a level. Weight in a distant band can pull a mark far out, and the centre too.", "The shares of the highest filled and the lowest empty state are means over any states that are degenerate with them. Those within 0.3 eV can differ, since a flatter band nearby can outweigh that state.", "The rest of the states lies in shells that aren't named, such as most elements' outer s, or in no orbital, as between the atoms. Most metals' empty p shells aren't projected on, so their neighbours' counts and shares take in part of that weight.", "The empty d shell of Ba is projected on for the shares, and not for the counts.", "The d shells of Ba and La are wide enough to take in part of the neighbours' states, so their weight in the filled states can be too high.", "The f shell of La is empty in the free atom, so its count is mixed in from other states, and its weight in the filled states depends much on the projection.", "These states are calculated without spin–orbit coupling, which would split Ba 5p, In 5p and Te 5p."], "caution": "The crystal's structure or ground state is in some doubt; see the notes after the results.", "structure": {"cell": {"a": 8.156, "b": 4.807, "c": 8.488, "beta": 108.87}, "sites": [["Ba", "1a", 0, 0, 0], ["Ba", "1f", 0, 0.5, 0.5], ["La", "1e", 0.5, 0.5, 0], ["In", "1g", 0.5, 0, 0.5], ["Te", "2m", 0.2714, 0, 0.764], ["Te", "2n", 0.2665, 0.5, 0.242]], "relaxed_in": "r²SCAN+rVV10", "starting_structure": "a calculated one from the Alexandria database"}, "values": {"filled_shells": {"Ba 5p": {"electrons_per_atom": 6.0, "centre_eV": -13.94, "lower_mark_eV": -14.4, "upper_mark_eV": -13.1}, "La 5d": {"electrons_per_atom": 1.8, "centre_eV": null, "lower_mark_eV": null, "upper_mark_eV": -1.1}, "La 4f": {"electrons_per_atom": 0.2, "centre_eV": -2.03, "lower_mark_eV": -4.1, "upper_mark_eV": -0.9}, "In 5s": {"electrons_per_atom": 1.9, "centre_eV": -3.29, "lower_mark_eV": -5.3, "upper_mark_eV": -0.5}, "In 5p": {"electrons_per_atom": 1.2, "centre_eV": null, "lower_mark_eV": null, "upper_mark_eV": -2.0}, "Te 5s": {"electrons_per_atom": 1.8, "centre_eV": -10.86, "lower_mark_eV": -11.5, "upper_mark_eV": -10.4}, "Te 5p": {"electrons_per_atom": 4.9, "centre_eV": -2.49, "lower_mark_eV": -3.8, "upper_mark_eV": -1.5}}, "shares_within_0.3_eV_of_the_valence_band_top_percent": {"Te 5p": 45, "In 5s": 37, "Ba 5d": 8, "La 5d": 3, "La 4f": 2, "Te 5s": 2, "In 5p": 1, "the rest": 3}, "shares_within_0.3_eV_of_the_conduction_band_bottom_percent": {"La 5d": 50, "Ba 5d": 41, "Te 5p": 3, "La 4f": 2, "the rest": 4}, "shares_of_the_highest_filled_state_percent": {"Te 5p": 48, "In 5s": 39, "Ba 5d": 6, "La 4f": 3, "Te 5s": 1, "the rest": 3}, "shares_of_the_lowest_empty_state_percent": {"La 5d": 49, "Ba 5d": 46, "Te 5p": 1, "the rest": 4}}, "ground_state": {"method": "r²SCAN+rVV10", "program": "our DFT code", "energy_above_hull_meV_per_atom": 97, "magnetic_order": "none"}, "notes_on_the_results": {"notes": ["Part of La 5d lies far down, among the s bands, which pull its lower mark down to −9.3 eV, and can pull its centre too, which comes out at −3.19 eV, so neither is given as a value.", "Part of In 5p lies far down, among the s bands, which pull its lower mark down to −10.9 eV, and can pull its centre too, which comes out at −4.00 eV, so neither is given as a value.", "The highest energy at which Ba 5p holds most of the states is −13.44 eV, and the next band begins 1.90 eV above that.", "The remaining notes are on the crystal's structure and ground state.", "In r²SCAN+rVV10, a gap as narrow as this crystal's is often half the real one, or less."]}, "run_times": {"this_property": ["Our DFT code, r²SCAN+rVV10 single point with density of states, 2 runs (8 atoms, 96 k-points, 588-point k-mesh for the density of states): 35 to 36 s each on 16 vCPUs (AMD EPYC).", "Of these, the runs added for the analysis of the shells (methods run: r²SCAN+rVV10) used 9.3 vCPU-minutes.", "Of these, the runs added for the analysis of the band edges (methods run: r²SCAN+rVV10) used 9.6 vCPU-minutes.", "A calculation may also rest on runs that weren't added for it."]}}